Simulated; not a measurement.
{"formula": "LiRhO2", "space_group": "R-3m", "property": "Seebeck coefficient against doping and temperature", "of": {"carriers": "holes"}, "method": {"name": "Boltzmann equation at a constant relaxation time, on r²SCAN's bands with spin–orbit coupling", "program": "The DFT code and BoltzTraP2 26.3.1", "known_error": "In our only tests with gaps over 1 eV in r²SCAN, on three oxides and TiCoSb, whose gaps reach 2.2 eV, it fell short of all 14 measured coefficients, typically by a third."}, "notes": ["BoltzTraP2 interpolated the bands from 285 k-points that symmetry leaves distinct, and misses further points near the edges by about 1 meV.", "Each mass is that of one parabolic band with as many holes and the same conductivity or Seebeck coefficient.", "The values without an axis are for grains of all orientations side by side.", "While one sign of carrier conducts, the coefficient depends on how the relaxation time changes with energy, and not on its length. The second set of values has scattering in proportion to the density of states, which in doped crystals missed measurements by more, nearly always falling short, and sometimes had the wrong sign.", "Doping only moves the Fermi level in the static crystal's bands, which is crude at 10²¹ per cm³. Phonon drag and polarons are left out, and whether the crystal can be so doped or so heated isn't calculated.", "The remaining notes are on the crystal's structure and ground state.", "In our tests on compounds of Rh, Ir, Pd, Pt or Au with oxygen or a halogen, the gap in r²SCAN was typically 30 to 50% narrower than HSE06's, which may itself be too wide."], "caution": "Some of these results are doubtful; see the notes after them.", "structure": {"cell": {"a": 3.04, "c": 14.09}, "sites": [["Li", "3a", 0, 0, 0], ["Rh", "3b", 0, 0, 0.5], ["O", "6c", 0, 0, 0.2434]], "relaxed_in": "r²SCAN", "starting_structure": "a calculated one from the Materials Project"}, "values": {"net_doping_per_cm3": [1e+18, 1e+19, 1e+20, 1e+21], "seebeck_coefficient_microvolt_per_K": {"300 K": [799, 600, 402, 210], "600 K": [867, 669, 470, 273], "900 K": [896, 700, 502, 304]}, "seebeck_coefficient_with_scattering_by_density_of_states_microvolt_per_K": {"300 K": [744, 546, 350, 165], "600 K": [831, 633, 435, 240], "900 K": [860, 675, 477, 280]}, "seebeck_coefficient_by_axis_microvolt_per_K": {"a": {"300 K": [802, 604, 406, 213], "600 K": [870, 672, 474, 276], "900 K": [898, 702, 504, 306]}, "c": {"300 K": [786, 588, 390, 196], "600 K": [854, 656, 457, 260], "900 K": [885, 691, 493, 295]}}, "conductivity_over_relaxation_time_1e18_per_ohm_m_s": {"300 K": [0.0072, 0.072, 0.71, 6.8], "600 K": [0.0051, 0.051, 0.51, 4.9], "900 K": [0.0039, 0.039, 0.39, 3.8]}, "conductivity_over_relaxation_time_by_axis_1e18_per_ohm_m_s": {"a": {"300 K": [0.0083, 0.083, 0.83, 7.9], "600 K": [0.0062, 0.062, 0.62, 6.0], "900 K": [0.0047, 0.047, 0.47, 4.6]}, "c": {"300 K": [0.0048, 0.048, 0.47, 4.4], "600 K": [0.0031, 0.031, 0.3, 2.9], "900 K": [0.0022, 0.022, 0.22, 2.1]}}, "undoped_seebeck_coefficient_microvolt_per_K": {"900 K": -735}, "undoped_seebeck_coefficient_with_scattering_by_density_of_states_microvolt_per_K": {"900 K": -984}, "undoped_seebeck_coefficient_by_axis_microvolt_per_K": {"a": {"900 K": -696}, "c": {"900 K": -846}}, "undoped_conductivity_over_relaxation_time_1e18_per_ohm_m_s": {"900 K": 0.0004}, "undoped_conductivity_over_relaxation_time_by_axis_1e18_per_ohm_m_s": {"a": {"900 K": 0.00045}, "c": {"900 K": 0.00031}}, "undoped_carriers_of_each_sign_per_cm3": {"900 K": 1.8e+16}, "fermi_level_below_the_valence_band_top_eV": {"300 K": [-0.18, -0.12, -0.06, 0.01], "600 K": [-0.42, -0.3, -0.18, -0.06], "900 K": [-0.68, -0.5, -0.32, -0.14]}, "conductivity_mass_in_electron_masses": {"300 K": [3.9, 3.9, 4.0, 4.2], "600 K": [5.5, 5.5, 5.5, 5.7], "900 K": [7.3, 7.3, 7.3, 7.5]}, "seebeck_mass_in_electron_masses": {"300 K": [11, 11, 11, 10], "600 K": [9.0, 9.0, 9.0, 8.8], "900 K": [7.7, 7.7, 7.7, 7.5]}, "highest_power_factor_over_relaxation_time_1e10_W_per_m_K2_s": {"300 K": 30, "600 K": 37, "900 K": 35}, "doping_at_that_power_factor_per_cm3": {"300 K": 1e+21, "600 K": 1e+21, "900 K": 1e+21}, "seebeck_coefficient_at_that_power_factor_microvolt_per_K": {"300 K": 210, "600 K": 273, "900 K": 304}, "gap_of_these_bands_eV": 1.85}, "ground_state": {"method": "r²SCAN", "program": "dft", "energy_above_hull_meV_per_atom": 0, "magnetic_order": "none"}, "notes_on_the_results": {"notes": ["The bands have a gap of 1.85 eV, against a gap of 1.85 eV without spin–orbit coupling.", "Within 0.3 eV of their top, the valence bands have maxima at a point near k = (0.22, 0, 1.03) (6 valleys) and at a point near k = (0.27, 0.27, 0) (6 valleys, 0.19 eV lower). Here k is in the reciprocal axes of the conventional cell. Valleys with a barrier of under 15 meV between them count as one.", "At 900 K and light doping, the undoped crystal's own electrons and holes shrink the second set's values, which then hang on the gap.", "The undoped values hang on the gap, and the coefficient above all on the assumption that electrons and holes have the same relaxation time. At 900 K they hold only for a perfect crystal, since a real one's defects can outnumber so few carriers. At 900 K the coefficient can be tens of μV/K off, since the sums count no state over 18 kT from the Fermi level. At 300 and 600 K the gap is too wide for the sums to give them.", "The highest power factor is sought among the dopings of 10¹⁷ to 10²¹ per cm³ that give the coefficient the carriers' own sign, and leave the Fermi level within 0.5 eV of the gap. At 300, 600 and 900 K it is still rising at one of those limits."]}, "run_times": {"this_property": ["r²SCAN+SOC single point with band energies, 2 runs (4 atoms, 256 k-points): 10 s (bands at 132 k-points) and 12 s (bands at 181 k-points) on 4 vCPUs (AMD EPYC).", "BoltzTraP2, band interpolation and Boltzmann transport (4 atoms, 5 bands, 285 irreducible k-points): 7 s on 4 vCPUs (AMD EPYC).", "BoltzTraP2, band interpolation and search for valleys (4 atoms, 5 bands, 285 irreducible k-points): 3 s on 4 vCPUs (AMD EPYC).", "Together these used 2.1 vCPU-minutes."]}}